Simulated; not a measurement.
{"material": "amorphous SiO₂/largely crystalline HfO₂ with an oxide layer of In, at 3.6×10¹⁴ cations/cm²", "family": "thinner and thicker dipole layers between amorphous silica and largely crystalline hafnia", "design": {"dopant": "In", "codopant": null, "share": 50, "cations": 4}, "added_cations_1e14_per_cm2": {"In": 3.63}, "method": "Learned potentials made this structure. NEP89 quenched the two films, and PET-MAD relaxed them, and then, with every mass set to 25 u, melted the middle of the stack at 5000 K, held it at 3200 K for 4.5 ps, cooled it to 1400 K in 9 ps and then to 100 K, and relaxed it. r²SCAN at 500 eV (PAW, Γ point, dipole correction) then relaxed it for up to 12 steps, towards 0.12 eV/Å. Atoms tagged 0 stayed where the potentials put them, and those tagged 2 moved as one body. The undoped stacks' and crystalline oxides' values were calculated beforehand in the DFT code, with the same PAW files. A threshold shift is the vacuum step of a blank, which is the same stack with a layer of HfO₂, less this stack's. The blank's layer has as many cations as this one. What HSE06 adds to the blank is taken from a blank with eight. No cell was tested for whether bonds still join the silica to the hafnia.", "check_against_measurements": "At this dose the method failed its check. With La, Al and Y, mean shifts from the blank were 0.165 V off, where predicting no shift gives 0.166, though the three came out in the measured order. From the stack with no layer, which wasn't the check's zero, they were 0.05 V off. The measured values were interpolated or scaled from other doses, and the other elements and quantities are unchecked at this one. No measured shift was compared for In.", "limits": "There is no silicon channel, gate metal or fixed charge, and the layer was put at the interface by hand. The potentials have no explicit long-range electrostatics. PET-MAD's energies favour large dipoles more than r²SCAN's do, so it probably exaggerates differences between layers. The slab's free faces can set its gap. The melt's height is fixed by an assumed volume for each oxide, which the added thickness mostly repeats.", "note": "This is one small glass. Its step scatters from glass to glass by 0.6 to 1.2 V, depending on the layer, so only the mean of many is a prediction. A state's shares are as the DFT code divides it among the atoms, and another division would give other shares.", "zero_of_the_shifts": "The blank only adds HfO₂ to HfO₂, which should shift nothing, yet its vacuum step lies 0.21 ± 0.05 V from that of the stack with no layer, for an unknown cause. So the zero of these shifts is unsure by about that much, and those from the blank were mostly more negative than the measured ones. This layer's mean shift is negative from the blank and positive from the stack with no layer, so the calculation doesn't show which way it moves a threshold.", "threshold_shift_of_all_cells_V": {"mean": -0.152, "standard_error": 0.062, "cells": 127, "mean_from_the_stack_with_no_layer": 0.06}, "r2SCAN": {"vacuum_step_hafnia_less_silica_eV": -1.981, "slab_gap_eV": 3.333, "highest_filled_state_shares": {"Si": 0.0, "O": 0.94, "Hf": 0.04, "In": 0.01}, "lowest_empty_state_shares": {"Si": 0.04, "O": 0.56, "Hf": 0.04, "In": 0.36}, "threshold_shift_V": 0.045, "largest_force_left_eV_per_angstrom": 0.113, "dopants": {"In": {"effective_coordination_number": 3.7, "oxygen_bond_angstrom": 2.041, "share_of_its_oxygens_on_Si": 0.62, "share_of_its_oxygens_on_Hf": 0.38}}, "Si_O_Si_bridges": 43, "oxygens_on_one_Si": 10, "O_O_bonds": 0}, "structure_from_the_learned_potentials": {"cell_angstrom": [10.5, 10.5, 28.0], "elements": "Si O O O O Si Si O O O Si O Si O O Si Si O Si Si O O O O O O O Si O O Si O O O O O O O Si O Si Si O O Si O Si O O O O Si O O O O Si O O O Si O O Si O O Si O O Si Si Si O Hf Hf O O O O O O O O Hf O Hf O O O O O Hf O Hf O Hf O O O O O Hf Hf O O Hf Hf O O O O O Hf Hf O O O O Hf Hf O O O O Hf Hf O O O O Hf Hf O O Hf Hf O Hf Hf O O O Hf O In O O In O O O O In In", "tags": "0000010110110111001010101011001011000011011001010110110111100001101001002212221211111122212121211221211122121112221111221221121112222221122122111111111111", "positions_angstrom": [[2.89, 8.423, 5.897], [7.888, 6.806, 6.245], [8.286, 2.009, 7.224], [9.665, 8.575, 5.749], [4.387, 8.602, 5.322], [0.203, 2.759, 13.24], [6.776, 9.222, 8.778], [4.214, 3.277, 9.926], [1.213, 2.216, 14.392], [8.072, 8.752, 7.915], [9.413, 10.058, 12.215], [8.338, 6.655, 10.67], [1.938, 3.24, 6.964], [7.287, 0.011, 9.578], [8.508, 5.839, 13.107], [9.114, 5.394, 10.012], [1.843, 8.073, 8.438], [3.144, 2.26, 6.484], [8.179, 7.15, 12.195], [1.388, 6.0, 6.439], [6.256, 1.988, 10.712], [4.971, 0.527, 5.732], [2.23, 9.153, 12.41], [1.742, 9.541, 5.54], [0.166, 5.49, 10.518], [8.966, 5.626, 8.433], [8.546, 3.984, 10.516], [3.141, 6.304, 15.38], [0.643, 9.047, 7.897], [0.4, 2.81, 6.66], [0.388, 1.24, 10.318], [2.182, 4.626, 6.201], [4.2, 7.685, 11.513], [0.569, 4.442, 13.052], [7.006, 9.18, 5.487], [5.868, 2.868, 6.176], [1.496, 6.551, 7.97], [10.315, 5.756, 6.141], [2.598, 7.902, 11.514], [6.165, 8.16, 9.829], [8.16, 8.385, 6.32], [6.784, 0.489, 11.036], [8.035, 0.459, 12.06], [10.125, 0.452, 6.269], [8.85, 5.644, 6.81], [2.0, 1.562, 10.194], [0.329, 9.528, 6.359], [2.095, 8.16, 9.997], [4.987, 1.571, 8.236], [0.065, 2.204, 11.689], [1.932, 6.532, 12.102], [9.874, 1.693, 7.241], [10.315, 10.321, 10.861], [5.628, 9.988, 11.583], [2.157, 7.042, 5.462], [6.655, 7.667, 12.399], [5.635, 8.357, 11.351], [2.237, 4.038, 11.176], [9.146, 8.45, 12.372], [5.635, 9.435, 7.652], [4.702, 1.822, 6.643], [6.578, 3.609, 8.538], [3.113, 8.473, 7.514], [1.208, 5.158, 11.692], [10.156, 10.494, 13.558], [1.97, 3.516, 8.549], [2.62, 3.065, 9.95], [10.328, 1.296, 8.726], [8.047, 4.34, 6.346], [5.56, 2.62, 9.357], [7.188, 3.207, 7.068], [5.518, 9.542, 6.038], [3.439, 2.202, 20.851], [10.438, 0.732, 22.244], [1.592, 8.056, 17.1], [6.934, 2.202, 20.855], [5.183, 4.689, 22.62], [5.189, 7.13, 22.671], [5.242, 2.39, 15.047], [5.19, 9.939, 22.617], [3.539, 8.665, 17.224], [6.967, 3.562, 16.985], [8.676, 8.843, 19.057], [3.575, 10.25, 18.532], [10.421, 1.396, 16.963], [8.889, 7.65, 17.297], [10.435, 4.73, 20.664], [10.433, 7.453, 20.858], [10.443, 9.981, 20.659], [8.694, 3.514, 18.997], [1.691, 9.936, 22.615], [5.23, 7.637, 17.198], [3.436, 4.73, 20.665], [3.42, 4.577, 18.365], [10.436, 2.204, 20.857], [6.85, 4.713, 18.578], [5.308, 0.803, 18.738], [3.436, 7.451, 20.861], [8.684, 4.689, 22.619], [1.676, 8.915, 18.988], [6.94, 7.449, 20.852], [1.898, 1.52, 16.306], [0.031, 10.439, 18.576], [0.31, 6.681, 17.913], [1.69, 1.878, 22.667], [3.439, 0.732, 22.242], [5.267, 2.124, 16.978], [8.682, 7.134, 22.678], [2.792, 6.063, 17.027], [9.86, 4.044, 16.658], [5.262, 5.921, 18.186], [3.442, 9.976, 20.66], [6.937, 5.983, 22.248], [8.685, 3.319, 21.146], [9.297, 6.882, 15.564], [4.656, 6.888, 15.408], [10.306, 9.095, 17.071], [8.354, 6.008, 18.341], [6.935, 0.734, 22.246], [8.686, 8.569, 21.143], [7.015, 8.547, 17.016], [1.684, 4.686, 22.619], [8.69, 9.942, 22.611], [5.133, 3.49, 18.961], [8.636, 2.263, 17.294], [1.686, 8.567, 21.143], [7.092, 0.973, 16.895], [1.576, 3.992, 18.942], [3.787, 0.746, 16.726], [5.184, 1.882, 22.674], [5.185, 3.321, 21.146], [5.189, 8.567, 21.144], [1.68, 7.128, 22.673], [6.937, 9.979, 20.662], [10.432, 5.982, 22.249], [7.011, 10.141, 18.533], [1.857, 0.915, 18.429], [1.687, 3.32, 21.144], [3.433, 5.981, 22.251], [3.02, 4.992, 14.488], [8.684, 1.882, 22.673], [6.937, 4.727, 20.664], [10.283, 4.868, 18.466], [1.941, 7.412, 15.103], [4.664, 3.946, 13.986], [3.343, 3.21, 16.977], [5.852, 4.358, 12.488], [7.757, 3.879, 12.361], [5.298, 8.773, 19.006], [8.717, 0.888, 18.821], [1.744, 10.068, 15.873], [9.157, 3.108, 13.824], [9.622, 5.075, 14.78], [1.224, 9.305, 14.099]]}, "structure_after_r2SCAN": {"cell_angstrom": [10.5, 10.5, 28.0], "elements": "Si O O O O Si Si O O O Si O Si O O Si Si O Si Si O O O O O O O Si O O Si O O O O O O O Si O Si Si O O Si O Si O O O O Si O O O O Si O O O Si O O Si O O Si O O Si Si Si O Hf Hf O O O O O O O O Hf O Hf O O O O O Hf O Hf O Hf O O O O O Hf Hf O O Hf Hf O O O O O Hf Hf O O O O Hf Hf O O O O Hf Hf O O O O Hf Hf O O Hf Hf O Hf Hf O O O Hf O In O O In O O O O In In", "tags": "0000010110110111001010101011001011000011011001010110110111100001101001002212221211111122212121211221211122121112221111221221121112222221122122111111111111", "positions_angstrom": [[2.89, 8.423, 5.897], [7.888, 6.806, 6.245], [8.286, 2.009, 7.224], [9.665, 8.575, 5.749], [4.387, 8.602, 5.322], [0.048, 2.957, 13.117], [6.776, 9.222, 8.778], [4.185, 3.305, 9.922], [1.143, 2.442, 14.19], [8.072, 8.752, 7.915], [9.323, 10.134, 12.194], [8.281, 6.754, 10.618], [1.938, 3.24, 6.964], [7.252, 0.027, 9.575], [8.34, 5.936, 13.041], [9.066, 5.472, 10.011], [1.843, 8.073, 8.438], [3.144, 2.26, 6.484], [8.103, 7.264, 12.135], [1.388, 6.0, 6.439], [6.224, 2.041, 10.706], [4.971, 0.527, 5.732], [2.326, 9.365, 12.304], [1.742, 9.541, 5.54], [0.132, 5.617, 10.446], [8.966, 5.626, 8.433], [8.511, 4.076, 10.546], [3.001, 6.708, 15.178], [0.643, 9.047, 7.897], [0.4, 2.81, 6.66], [0.342, 1.318, 10.316], [2.182, 4.626, 6.201], [4.161, 7.693, 11.518], [0.44, 4.629, 12.944], [7.006, 9.18, 5.487], [5.868, 2.868, 6.176], [1.496, 6.551, 7.97], [10.315, 5.756, 6.141], [2.581, 8.028, 11.495], [6.128, 8.182, 9.826], [8.16, 8.385, 6.32], [6.705, 0.528, 11.009], [7.93, 0.486, 12.051], [10.125, 0.452, 6.269], [8.85, 5.644, 6.81], [1.958, 1.653, 10.28], [0.329, 9.528, 6.359], [2.095, 8.231, 9.978], [4.987, 1.571, 8.236], [-0.061, 2.349, 11.598], [1.829, 6.707, 12.083], [9.874, 1.693, 7.241], [10.279, 10.408, 10.885], [5.506, 10.056, 11.512], [2.157, 7.042, 5.462], [6.608, 7.82, 12.39], [5.564, 8.424, 11.324], [2.228, 4.197, 11.157], [9.116, 8.522, 12.32], [5.635, 9.435, 7.652], [4.702, 1.822, 6.643], [6.578, 3.609, 8.538], [3.113, 8.473, 7.514], [1.162, 5.321, 11.623], [10.027, 10.635, 13.533], [1.97, 3.516, 8.549], [2.592, 3.136, 9.976], [10.328, 1.296, 8.726], [8.047, 4.34, 6.346], [5.53, 2.652, 9.343], [7.188, 3.207, 7.068], [5.518, 9.542, 6.038], [3.312, 2.726, 20.586], [10.311, 1.256, 21.979], [1.466, 8.505, 16.891], [6.807, 2.725, 20.59], [5.056, 5.213, 22.356], [5.062, 7.654, 22.406], [5.136, 2.899, 14.763], [5.063, 10.462, 22.352], [3.427, 9.082, 17.01], [6.873, 4.041, 16.708], [8.563, 9.34, 18.784], [3.486, 10.717, 18.264], [10.312, 1.833, 16.727], [8.762, 8.113, 16.997], [10.308, 5.253, 20.398], [10.306, 7.977, 20.593], [10.316, 10.504, 20.394], [8.569, 3.998, 18.734], [1.564, 10.46, 22.35], [5.124, 8.105, 16.925], [3.308, 5.254, 20.4], [3.308, 5.026, 18.121], [10.309, 2.728, 20.592], [6.739, 5.187, 18.308], [5.2, 1.296, 18.475], [3.309, 7.974, 20.596], [8.557, 5.213, 22.354], [1.543, 9.396, 18.738], [6.813, 7.973, 20.587], [1.823, 1.934, 16.108], [-0.111, 10.898, 18.302], [0.174, 7.15, 17.691], [1.563, 2.401, 22.402], [3.312, 1.255, 21.977], [5.176, 2.596, 16.686], [8.555, 7.657, 22.413], [2.652, 6.488, 16.812], [9.81, 4.463, 16.446], [5.151, 6.393, 17.899], [3.315, 10.499, 20.395], [6.81, 6.507, 21.983], [8.558, 3.843, 20.881], [9.209, 7.262, 15.32], [4.506, 7.315, 15.16], [10.176, 9.545, 16.807], [8.227, 6.486, 18.067], [6.808, 1.258, 21.981], [8.559, 9.093, 20.878], [6.899, 9.019, 16.739], [1.557, 5.209, 22.354], [8.563, 10.466, 22.346], [5.032, 3.977, 18.703], [8.531, 2.718, 17.019], [1.558, 9.09, 20.878], [6.979, 1.437, 16.612], [1.459, 4.46, 18.704], [3.729, 1.18, 16.447], [5.057, 2.406, 22.408], [5.058, 3.845, 20.881], [5.062, 9.091, 20.879], [1.553, 7.652, 22.408], [6.81, 10.503, 20.398], [10.304, 6.505, 21.984], [6.893, 10.622, 18.255], [1.76, 1.37, 18.18], [1.56, 3.843, 20.878], [3.306, 6.505, 21.986], [2.864, 5.368, 14.327], [8.557, 2.406, 22.408], [6.81, 5.251, 20.399], [10.167, 5.346, 18.241], [1.797, 7.804, 14.901], [4.459, 4.383, 13.635], [3.232, 3.644, 16.75], [5.738, 4.618, 12.179], [7.596, 3.961, 12.324], [5.194, 9.262, 18.738], [8.581, 1.378, 18.556], [1.67, 10.467, 15.722], [9.04, 3.267, 13.756], [9.598, 5.42, 14.602], [1.261, 9.69, 13.922]]}, "run_times": ["melt and quench of 2 cells with the learned potential PET-MAD, 64 runs (154 atoms): 1,990 to 5,156 s each on 4 vCPUs (AMD EPYC, Intel Xeon).", "r²SCAN relaxation, 127 runs (154 atoms): 94 to 569 s each on 16 vCPUs (AMD EPYC, Intel Xeon).", "HSE06 single point, 4 runs (154 atoms): 332 to 412 s each on 16 vCPUs (AMD EPYC)."]}